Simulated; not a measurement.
{"formula": "TlCe2CuS4", "space_group": "Cmcm", "property": "electric field gradients and quadrupole couplings", "method": {"name": "r²SCAN", "program": "dft", "known_error": "In our tests on 74 crystals, none a known magnet or with a U, 83 quadrupole couplings lay typically 10% from the measured ones, but small ones can be far off, and in four salts with nearly degenerate d orbitals Fe's Mössbauer splittings were mostly 1.6 to 3 times too large."}, "notes": ["The gradients are for atoms at rest. Vzz is the tensor's principal value of largest size. A coupling is the size of eQVzz/h, for the isotope's tabulated quadrupole moment Q (Stone, IAEA, INDC(NDS)-0833, 2021). A site's number counts its element's sites in the structure's order.", "Spin–orbit coupling is left out, which can move the gradients at and beside Tl and Ce. In our tests it moved some heavy elements' by next to nothing, and Bi's in Bi₂Se₃ by over half.", "We haven't compared a gradient at Tl with measurement, so the known error doesn't cover it.", "The gradients are those of the magnetic state, whose order, uneven filling of the orbitals or slight distortion can give a site a gradient or an asymmetry that the structure's symmetry forbids. Where it makes a site's atoms differ, the largest is given. An NQR line leaves out the hyperfine field of that order, which would split it.", "The remaining notes are on the crystal's structure and ground state.", "r²SCAN leaves the 4f electron of trivalent Ce at the Fermi level, which can make an insulator a metal. A partly filled 4f shell has several states in r²SCAN, and a calculation can end in one that is up to 0.1 eV per atom above the lowest.", "Beside the open 4f shell of trivalent Ce, Eu or Yb, the gap in r²SCAN usually opens at the 4f levels, and was 4 to 8 times too narrow in our tests on five oxides.", "r²SCAN can choose the wrong magnetic order, or give one to a crystal that really has none."], "caution": "Some of these results are doubtful; see the notes after them.", "structure": {"cell": {"a": 4.108, "b": 14.073, "c": 14.039}, "sites": [["Tl", "4c", 0, 0.1039, 0.25], ["Ce", "8f", 0, 0.3657, 0.0607], ["Cu", "4c", 0, 0.8342, 0.25], ["S", "4a", 0, 0, 0], ["S", "4c", 0, 0.4245, 0.25], ["S", "8f", 0, 0.2612, 0.615]], "relaxed_in": "r²SCAN", "starting_structure": "a calculated one from the Alexandria database"}, "values": {"sites": {"Tl": {"Vzz_1e21_V_per_m2": 5.12, "asymmetry": 0.33}, "Ce": {"Vzz_1e21_V_per_m2": null}, "Cu": {"Vzz_1e21_V_per_m2": -1.43, "asymmetry": 0.38, "Vzz_axis": "along a", "isotope": "63Cu", "quadrupole_coupling_size_MHz": 7.62, "highest_NQR_line_MHz": 3.9}, "S1": {"Vzz_1e21_V_per_m2": -0.62, "asymmetry": 0.02, "isotope": "33S", "quadrupole_coupling_size_MHz": 1.04, "highest_NQR_line_MHz": 0.521}, "S2": {"Vzz_1e21_V_per_m2": 6.07, "asymmetry": 0.88, "isotope": "33S", "quadrupole_coupling_size_MHz": 10.2, "highest_NQR_line_MHz": 5.71}, "S3": {"Vzz_1e21_V_per_m2": 3.04, "asymmetry": 0.63, "isotope": "33S", "quadrupole_coupling_size_MHz": 5.1, "highest_NQR_line_MHz": 2.71}}}, "ground_state": {"method": "r²SCAN", "program": "dft", "energy_above_hull_meV_per_atom": 1, "magnetic_order": "antiferromagnetic", "kind_of_order_is_decided_in_this_method": false}, "notes_on_the_results": {"notes": ["In 10²¹ V/m², Vzz comes out as +1.61 (asymmetry 0.10) at Ce. That isn't given as a value, since the f shell may be partly filled, and this calculation can't be relied on for which of its orbitals are filled.", "By Löwdin's projections, Cu's d orbitals hold 9.76 electrons, and dxy + dx²−y² − (dxz + dyz)/2 − dz² is −0.03, with z along the axis of Vzz. These counts move charge from anions to cations, so they compare only between sites with like neighbours, and to about 0.03 electron. A positive imbalance makes Vzz more positive, but uneven p orbitals, which aren't counted, often outweigh it.", "Where the asymmetry is near 1, Vzz's sign and axis say little.", "The remaining notes are on the crystal's structure and ground state.", "The magnetic order is undecided, since the lowest states are too close to rank with confidence.", "The gap depends on the order: in r²SCAN and on the same k-points, another state, with a net moment of 2.0 μB per formula unit, has a gap that is 0.13 eV narrower.", "The ground state's band edges weren't searched for again with spin–orbit coupling, so its gap with that may be too wide."]}, "run_times": {"this_property": ["r²SCAN single point with electric field gradients (32 atoms, 48 k-points, spin-polarised): 1.8 min on 16 vCPUs (AMD EPYC).", "r²SCAN single point (32 atoms, 48 k-points, spin-polarised): 1.7 min on 16 vCPUs (AMD EPYC).", "Together these used 56 vCPU-minutes."]}}